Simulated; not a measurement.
{"material": "amorphous SiO₂/largely crystalline HfO₂ with an oxide layer of 50% Nb and 50% Y", "family": "dipole layers between amorphous silica and largely crystalline hafnia", "design": {"dopant": "Nb", "codopant": "Y", "share": 50}, "added_cations_1e14_per_cm2": {"Nb": 3.63, "Y": 3.63}, "method": "Learned potentials made this structure. NEP89 quenched the two films, and PET-MAD relaxed them, and then, with every mass set to 25 u, melted the middle of the stack at 5000 K, held it at 3200 K for 4.5 ps, cooled it to 1400 K in 9 ps and then to 100 K, and relaxed it. r²SCAN at 500 eV (PAW, Γ point, dipole correction) then relaxed it for up to 12 steps, towards 0.12 eV/Å. Atoms tagged 0 stayed where the potentials put them, and those tagged 2 moved as one body. The undoped stacks' and crystalline oxides' values were calculated beforehand in the DFT code, with the same PAW files. A threshold shift is the vacuum step of a blank, which is the same stack with a layer of HfO₂, less this stack's.", "check_against_measurements": "This method missed its check: for six elements, differences between mean shifts were 0.32 V off, where 0.25 was allowed and predicting no change gives 0.44. That supports a large change's direction, and not its size. The other quantities are unchecked. No measured shift was compared for Nb. Measured with Y alone, in other stacks: −0.14 V for 0.1 nm of its oxide, and −0.22 V for 0.7 nm (Zheng et al., IEEE Transactions on Electron Devices, 2022).", "limits": "There is no silicon channel, gate metal or fixed charge, and the layer was put at the interface by hand. The potentials have no explicit long-range electrostatics. PET-MAD's energies favour large dipoles more than r²SCAN's do, so it probably exaggerates differences between layers. The slab's free faces can set its gap. The melt's height is fixed by an assumed volume for each oxide, which the added thickness mostly repeats.", "note": "This is one small glass. Its step scatters from glass to glass by 0.6 to 1.2 V, depending on the layer, so only the mean of many is a prediction. A state's shares are as the DFT code divides it among the atoms, and another division would give other shares.", "zero_of_the_shifts": "The blank only adds HfO₂ to HfO₂, which should shift nothing, yet its vacuum step lies 0.26 ± 0.05 V from that of the stack with no layer, for an unknown cause. So the zero of these shifts is unsure by about that much, and those from the blank were mostly more negative than the measured ones. This layer's mean shift is negative from the blank and positive from the stack with no layer, so the calculation doesn't show which way it moves a threshold.", "threshold_shift_of_all_cells_V": {"mean": -0.158, "standard_error": 0.061, "cells": 126, "mean_from_the_stack_with_no_layer": 0.104}, "r2SCAN": {"vacuum_step_hafnia_less_silica_eV": -0.042, "slab_gap_eV": 3.545, "highest_filled_state_shares": {"O": 0.95, "Si": 0.0, "Hf": 0.05, "Y": 0.0, "Nb": 0.0}, "lowest_empty_state_shares": {"O": 0.35, "Si": 0.01, "Hf": 0.03, "Y": 0.0, "Nb": 0.6}, "threshold_shift_V": -0.412, "largest_force_left_eV_per_angstrom": 0.095, "dopants": {"Nb": {"effective_coordination_number": 4.23, "oxygen_bond_angstrom": 1.891, "share_of_its_oxygens_on_Si": 0.42, "share_of_its_oxygens_on_Hf": 0.53}, "Y": {"effective_coordination_number": 4.81, "oxygen_bond_angstrom": 2.246, "share_of_its_oxygens_on_Si": 0.63, "share_of_its_oxygens_on_Hf": 0.37}}, "Si_O_Si_bridges": 38, "oxygens_on_one_Si": 20, "O_O_bonds": 0}, "structure_from_the_learned_potentials": {"cell_angstrom": [10.5, 10.5, 30.0], "elements": "O O Si Si Si O O O Si O O Si O O Si O Si O Si Si O O O O O Si O Si O O O O Si O Si Si O O Si O O O O Si O O O O O O Si O O Si O O O O O O Si O Si O Si Si O O O Si Si O O O O O O O Hf O O Hf O Hf O Hf Hf O Hf O Hf Hf O O Hf O O O Hf O O O O O O Hf O O Hf O O Hf O O Hf O Hf O Hf O Hf Hf Hf O Hf O Hf O O O Hf O O O O O O O O O Hf O O Hf O Y O Nb O O O O Y Nb O Nb O Y Nb O O Y O O O O O O", "tags": "111000111001100110111010000111100000001000100111101011110011111010111000221111211121221112211211222122211221112111112111122122111212121122111112111111111111111111111111", "positions_angstrom": [[6.641, 9.057, 10.279], [1.031, 0.292, 10.511], [1.976, 4.485, 12.853], [5.177, 0.056, 6.989], [10.236, 8.836, 7.375], [8.065, 0.122, 8.688], [5.051, 2.102, 12.461], [3.067, 9.461, 9.53], [10.257, 1.191, 14.898], [1.141, 4.42, 7.768], [4.697, 5.555, 5.808], [3.554, 2.067, 11.892], [9.785, 2.33, 15.967], [2.021, 5.082, 5.404], [1.091, 3.98, 6.202], [2.226, 6.144, 12.671], [7.749, 5.716, 14.37], [6.965, 6.523, 6.952], [0.062, 9.48, 10.542], [4.989, 5.234, 9.551], [1.158, 6.206, 9.674], [5.476, 10.496, 8.552], [7.994, 6.912, 9.315], [4.266, 1.364, 6.59], [8.49, 2.088, 6.959], [3.159, 6.142, 5.934], [2.283, 10.496, 5.618], [6.714, 0.003, 9.569], [2.894, 3.547, 11.917], [3.394, 1.478, 10.412], [5.259, 6.878, 9.584], [9.384, 10.019, 6.579], [2.674, 8.983, 6.132], [4.204, 9.258, 6.709], [2.622, 1.268, 6.602], [8.585, 3.684, 6.615], [8.774, 4.814, 7.796], [2.877, 6.382, 7.521], [2.419, 0.409, 9.649], [6.706, 0.15, 6.383], [2.934, 7.616, 5.25], [1.292, 8.655, 6.964], [7.648, 2.385, 12.705], [8.154, 0.487, 7.11], [1.854, 2.555, 6.024], [9.267, 9.428, 11.508], [3.376, 5.066, 9.585], [8.733, 7.498, 17.012], [5.807, 4.629, 10.808], [9.471, 7.399, 7.182], [6.481, 1.331, 12.288], [7.084, 4.106, 6.024], [6.611, 5.083, 13.353], [8.822, 3.638, 16.08], [6.617, 1.132, 10.674], [6.943, 6.886, 11.59], [10.009, 3.853, 5.769], [5.543, 4.683, 8.172], [7.211, 0.456, 17.817], [9.674, 2.327, 10.676], [6.696, 7.497, 10.133], [2.064, 3.235, 18.977], [3.207, 7.347, 13.435], [2.164, 1.002, 8.162], [6.95, 5.254, 11.805], [2.068, 5.464, 8.585], [2.291, 3.992, 14.353], [8.49, 4.817, 11.488], [6.618, 10.473, 13.107], [8.352, 6.4, 7.814], [6.032, 5.204, 6.698], [10.206, 9.215, 8.955], [9.38, 3.255, 23.105], [1.874, 10.115, 22.486], [9.897, 1.61, 21.131], [10.185, 4.997, 21.094], [6.907, 6.128, 15.67], [2.29, 6.882, 19.089], [3.317, 8.516, 22.935], [5.174, 9.242, 20.286], [7.455, 6.998, 22.135], [9.438, 8.471, 18.739], [9.959, 8.599, 24.75], [5.819, 3.582, 21.47], [1.905, 1.52, 24.411], [3.086, 1.479, 22.748], [8.364, 1.325, 19.321], [5.061, 5.686, 21.734], [6.762, 7.122, 17.387], [4.134, 3.297, 22.901], [8.692, 1.336, 22.901], [0.612, 10.432, 20.77], [2.902, 8.068, 21.089], [6.816, 4.671, 23.646], [5.919, 0.058, 21.807], [9.703, 3.081, 19.207], [9.771, 6.949, 22.864], [7.218, 7.662, 24.676], [5.942, 6.535, 23.725], [0.964, 6.362, 15.235], [9.885, 10.09, 22.61], [1.51, 3.471, 22.612], [1.986, 8.567, 24.565], [6.838, 2.065, 22.357], [3.818, 6.645, 14.741], [0.632, 6.842, 24.325], [1.728, 6.731, 22.626], [1.981, 1.606, 20.992], [5.978, 7.372, 20.653], [2.324, 4.99, 20.843], [1.898, 4.946, 24.634], [5.911, 3.618, 17.865], [8.763, 4.42, 14.631], [7.625, 4.616, 21.103], [8.716, 4.778, 19.384], [0.574, 8.128, 17.466], [8.725, 5.159, 22.866], [9.366, 10.379, 14.783], [0.803, 3.262, 20.6], [4.894, 1.92, 17.467], [3.464, 8.567, 19.246], [3.029, 5.092, 22.926], [0.517, 3.304, 24.306], [4.222, 10.026, 17.968], [8.388, 8.458, 23.271], [9.901, 1.338, 24.593], [2.78, 5.29, 15.724], [2.162, 10.117, 19.445], [7.622, 0.158, 20.679], [7.385, 10.252, 23.269], [3.111, 4.982, 18.897], [9.921, 5.129, 24.646], [9.874, 10.438, 18.982], [5.402, 8.307, 22.488], [7.01, 5.33, 18.386], [6.999, 2.83, 19.423], [3.947, 6.682, 23.986], [4.313, 10.44, 23.173], [4.2, 4.719, 17.092], [7.535, 7.861, 19.318], [1.0, 6.687, 20.671], [4.679, 1.512, 21.027], [4.692, 3.886, 19.627], [0.693, 10.188, 24.199], [10.021, 6.39, 19.066], [8.28, 9.185, 13.4], [4.082, 7.833, 12.214], [2.75, 0.002, 14.429], [0.931, 8.238, 11.199], [2.414, 8.698, 14.012], [2.762, 1.021, 12.894], [6.117, 8.829, 16.447], [3.455, 1.479, 19.18], [0.079, 6.465, 16.838], [8.654, 6.896, 13.662], [5.618, 0.076, 16.91], [1.621, 5.288, 17.371], [10.223, 6.401, 11.571], [9.385, 3.0, 12.206], [9.4, 4.775, 17.109], [0.429, 4.464, 12.357], [2.939, 7.633, 10.419], [4.955, 7.058, 18.831], [7.365, 3.166, 16.562], [0.032, 8.463, 20.518], [1.312, 0.725, 15.366], [10.404, 1.92, 13.449], [4.341, 0.251, 15.256]]}, "structure_after_r2SCAN": {"cell_angstrom": [10.5, 10.5, 30.0], "elements": "O O Si Si Si O O O Si O O Si O O Si O Si O Si Si O O O O O Si O Si O O O O Si O Si Si O O Si O O O O Si O O O O O O Si O O Si O O O O O O Si O Si O Si Si O O O Si Si O O O O O O O Hf O O Hf O Hf O Hf Hf O Hf O Hf Hf O O Hf O O O Hf O O O O O O Hf O O Hf O O Hf O O Hf O Hf O Hf O Hf Hf Hf O Hf O Hf O O O Hf O O O O O O O O O Hf O O Hf O Y O Nb O O O O Y Nb O Nb O Y Nb O O Y O O O O O O", "tags": "111000111001100110111010000111100000001000100111101011110011111010111000221111211121221112211211222122211221112111112111122122111212121122111112111111111111111111111111", "positions_angstrom": [[6.636, 9.075, 10.281], [0.993, 0.314, 10.503], [1.934, 4.498, 12.953], [5.177, 0.056, 6.989], [10.236, 8.836, 7.375], [8.065, 0.122, 8.688], [5.042, 2.199, 12.419], [3.071, 9.5, 9.6], [10.223, 1.198, 14.867], [1.141, 4.42, 7.768], [4.697, 5.555, 5.808], [3.522, 2.106, 11.923], [9.788, 2.34, 15.946], [2.021, 5.082, 5.404], [1.091, 3.98, 6.202], [2.16, 6.158, 12.768], [7.809, 5.772, 14.408], [6.965, 6.523, 6.952], [0.049, 9.486, 10.542], [4.993, 5.243, 9.556], [1.189, 6.225, 9.679], [5.476, 10.496, 8.552], [7.971, 6.924, 9.303], [4.266, 1.364, 6.59], [8.49, 2.088, 6.959], [3.159, 6.142, 5.934], [2.283, 10.496, 5.618], [6.713, 0.017, 9.569], [2.839, 3.575, 11.991], [3.332, 1.545, 10.432], [5.254, 6.89, 9.576], [9.384, 10.019, 6.579], [2.674, 8.983, 6.132], [4.204, 9.258, 6.709], [2.622, 1.268, 6.602], [8.585, 3.684, 6.615], [8.774, 4.814, 7.796], [2.877, 6.382, 7.521], [2.396, 0.44, 9.672], [6.706, 0.15, 6.383], [2.934, 7.616, 5.25], [1.292, 8.655, 6.964], [7.626, 2.452, 12.673], [8.154, 0.487, 7.11], [1.854, 2.555, 6.024], [9.249, 9.413, 11.504], [3.386, 5.041, 9.574], [8.832, 7.477, 17.2], [5.82, 4.673, 10.829], [9.471, 7.399, 7.182], [6.456, 1.406, 12.256], [7.084, 4.106, 6.024], [6.654, 5.158, 13.395], [8.857, 3.666, 16.119], [6.604, 1.172, 10.646], [6.935, 6.932, 11.598], [10.009, 3.853, 5.769], [5.543, 4.683, 8.172], [7.291, 0.456, 17.956], [9.679, 2.395, 10.651], [6.687, 7.514, 10.129], [2.168, 3.201, 19.132], [3.215, 7.315, 13.494], [2.164, 1.002, 8.162], [6.96, 5.305, 11.835], [2.068, 5.464, 8.585], [2.264, 4.0, 14.448], [8.497, 4.876, 11.508], [6.57, 10.541, 13.069], [8.352, 6.4, 7.814], [6.032, 5.204, 6.698], [10.206, 9.215, 8.955], [9.495, 3.215, 23.268], [1.99, 10.075, 22.649], [10.023, 1.578, 21.289], [10.284, 4.949, 21.26], [7.021, 6.244, 15.717], [2.396, 6.845, 19.239], [3.432, 8.476, 23.098], [5.302, 9.207, 20.451], [7.566, 6.957, 22.301], [9.545, 8.412, 18.937], [10.074, 8.559, 24.912], [5.911, 3.533, 21.647], [2.02, 1.48, 24.574], [3.201, 1.439, 22.911], [8.484, 1.29, 19.465], [5.167, 5.635, 21.915], [6.869, 7.118, 17.523], [4.249, 3.257, 23.064], [8.807, 1.296, 23.063], [0.728, 10.393, 20.936], [3.066, 7.999, 21.25], [6.931, 4.631, 23.808], [6.034, 0.016, 21.975], [9.813, 3.044, 19.35], [9.886, 6.909, 23.027], [7.333, 7.622, 24.839], [6.057, 6.495, 23.887], [1.054, 6.367, 15.408], [10.0, 10.05, 22.773], [1.625, 3.431, 22.774], [2.101, 8.527, 24.728], [6.959, 2.036, 22.516], [3.83, 6.602, 14.793], [0.746, 6.802, 24.488], [1.844, 6.691, 22.789], [2.102, 1.575, 21.152], [6.076, 7.316, 20.825], [2.432, 4.95, 20.986], [2.013, 4.906, 24.797], [5.995, 3.6, 17.975], [8.803, 4.478, 14.683], [7.712, 4.576, 21.243], [8.78, 4.715, 19.532], [0.671, 8.097, 17.644], [8.84, 5.119, 23.029], [9.278, 10.418, 14.747], [0.911, 3.221, 20.761], [4.956, 1.908, 17.583], [3.583, 8.532, 19.415], [3.144, 5.052, 23.088], [0.632, 3.264, 24.468], [4.363, 10.026, 18.174], [8.503, 8.418, 23.434], [10.016, 1.298, 24.756], [2.835, 5.252, 15.837], [2.284, 10.078, 19.628], [7.74, 0.158, 20.845], [7.5, 10.212, 23.432], [3.215, 4.953, 19.033], [10.036, 5.089, 24.809], [9.97, 10.38, 19.16], [5.517, 8.267, 22.65], [7.108, 5.306, 18.47], [7.148, 2.828, 19.484], [4.062, 6.642, 24.149], [4.428, 10.399, 23.336], [4.294, 4.713, 17.206], [7.644, 7.802, 19.495], [1.109, 6.623, 20.837], [4.808, 1.491, 21.2], [4.796, 3.838, 19.761], [0.808, 10.148, 24.362], [10.132, 6.315, 19.215], [8.207, 9.222, 13.378], [4.094, 7.73, 12.244], [2.76, -0.007, 14.481], [0.931, 8.262, 11.211], [2.447, 8.691, 14.024], [2.816, 1.028, 12.947], [6.156, 8.818, 16.612], [3.574, 1.463, 19.362], [0.182, 6.43, 17.024], [8.726, 6.916, 13.628], [5.696, 0.084, 17.053], [1.721, 5.235, 17.511], [10.214, 6.474, 11.741], [9.38, 3.043, 12.188], [9.476, 4.741, 17.186], [0.391, 4.491, 12.445], [2.928, 7.64, 10.449], [5.068, 7.02, 18.991], [7.387, 3.211, 16.58], [0.164, 8.409, 20.693], [1.253, 0.683, 15.333], [10.369, 1.918, 13.412], [4.288, 0.21, 15.415]]}, "run_times": ["melt and quench of 2 cells with the learned potential PET-MAD, 64 runs (168 atoms): 2,430 to 6,181 s each on 4 vCPUs (AMD EPYC, Intel Xeon).", "r²SCAN relaxation, 128 runs (168 atoms): 105 to 1,023 s each on 16 vCPUs (AMD EPYC, Intel Xeon).", "HSE06 single point, 4 runs (168 atoms): 433 to 1,474 s each on 16 vCPUs (AMD EPYC, Intel Xeon)."]}